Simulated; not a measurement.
{"formula": "AgBr", "space_group": "Fm-3m", "property": "sound and Debye temperature", "units": {"Debye temperature": "K", "longitudinal speed of sound": "km/s", "transverse speed of sound": "km/s"}, "notes": ["The starting structure is a measured one from the Crystallography Open Database, with 2 atoms in the primitive cell.", "A method without structure_from relaxed the crystal itself. Its time sums all of its runs on this crystal, with any search of magnetic orders. A method with structure_from starts from that ground state, whose runs its time leaves out, and so does one with relaxed_again_from, which then relaxes the crystal by its own method. Runs on elements and free atoms, which many crystals share, are mostly left out too. Machines differ, so like runs' times can differ severalfold. K-points are counted before symmetry."], "calculated": {"the local density approximation": [{"method": "LDA, from the elastic constants", "program": "our DFT code", "structure_from": "LDA", "calculation": "Christoffel's equation for sound", "values": {"longitudinal speed of sound": 3.34, "transverse speed of sound": 1.31, "Debye temperature": 154}, "vCPU_hours": 0.036, "longest_run": "Our DFT code, LDA relaxation in a fixed cell for the elastic constants (2 atoms, 21×21×21 k-mesh, 1 step): 4 s on 16 vCPUs (Intel Xeon)"}], "GGAs": [{"method": "AM05, from the elastic constants", "program": "VASP 6.6.1", "structure_from": "AM05", "calculation": "Christoffel's equation for sound", "values": {"longitudinal speed of sound": 2.97, "transverse speed of sound": 1.2, "Debye temperature": 141}}, {"method": "BLYP, from the elastic constants", "program": "our DFT code", "structure_from": "BLYP", "calculation": "Christoffel's equation for sound", "values": {"longitudinal speed of sound": 2.66, "transverse speed of sound": 1.11, "Debye temperature": 124}, "vCPU_hours": 0.0067, "longest_run": "Our DFT code, BLYP relaxation in a fixed cell for the elastic constants (2 atoms, 1,024 k-points, 1 step): 4 s on 4 vCPUs (Intel Xeon)"}, {"method": "PBE, from the elastic constants", "program": "our DFT code", "structure_from": "PBE", "calculation": "Christoffel's equation for sound", "values": {"longitudinal speed of sound": 2.83, "transverse speed of sound": 1.17, "Debye temperature": 135}, "vCPU_hours": 0.0056, "longest_run": "Our DFT code, PBE relaxation in a fixed cell for the elastic constants (2 atoms, 1,024 k-points, 1 step): 3 s on 4 vCPUs (Intel Xeon)"}, {"method": "PBEsol, from the elastic constants", "program": "our DFT code", "structure_from": "PBEsol", "calculation": "Christoffel's equation for sound", "values": {"longitudinal speed of sound": 3.12, "transverse speed of sound": 1.24, "Debye temperature": 144}, "vCPU_hours": 0.0056, "longest_run": "Our DFT code, PBEsol relaxation in a fixed cell for the elastic constants (2 atoms, 10×10×10 k-mesh, 1 step): 3 s on 4 vCPUs (Intel Xeon)"}, {"method": "revPBE, from the elastic constants", "program": "our DFT code", "structure_from": "revPBE", "calculation": "Christoffel's equation for sound", "values": {"longitudinal speed of sound": 2.58, "transverse speed of sound": 1.06, "Debye temperature": 120}, "vCPU_hours": 0.0067, "longest_run": "Our DFT code, revPBE relaxation in a fixed cell for the elastic constants (2 atoms, 1,024 k-points, 1 step): 3 s on 4 vCPUs (Intel Xeon)"}, {"method": "RPBE, from the elastic constants", "program": "our DFT code", "structure_from": "RPBE", "calculation": "Christoffel's equation for sound", "values": {"longitudinal speed of sound": 2.47, "transverse speed of sound": 0.998, "Debye temperature": 112}, "vCPU_hours": 0.0067, "longest_run": "Our DFT code, RPBE relaxation in a fixed cell for the elastic constants (2 atoms, 1,024 k-points, 1 step): 3 s on 4 vCPUs (Intel Xeon)"}], "GGAs with dispersion forces": [{"method": "BEEF-vdW, from the elastic constants", "program": "VASP 6.6.1", "structure_from": "BEEF-vdW", "calculation": "Christoffel's equation for sound", "values": {"longitudinal speed of sound": 2.73, "transverse speed of sound": 1.19, "Debye temperature": 134}}, {"method": "optB86b-vdW, from the elastic constants", "program": "VASP 6.6.1", "structure_from": "optB86b-vdW", "calculation": "Christoffel's equation for sound", "values": {"longitudinal speed of sound": 3.04, "transverse speed of sound": 1.24, "Debye temperature": 141}}, {"method": "optB88-vdW, from the elastic constants", "program": "VASP 6.6.1", "structure_from": "optB88-vdW", "calculation": "Christoffel's equation for sound", "values": {"longitudinal speed of sound": 3.02, "transverse speed of sound": 1.25, "Debye temperature": 143}}, {"method": "PBE+D3, from the elastic constants", "program": "our DFT code", "structure_from": "PBE+D3", "calculation": "Christoffel's equation for sound", "values": {"longitudinal speed of sound": 3.03, "transverse speed of sound": 1.24, "Debye temperature": 142}, "vCPU_hours": 0.0044, "longest_run": "Our DFT code, PBE+D3 relaxation in a fixed cell for the elastic constants (2 atoms, 10×10×10 k-mesh, 1 step): 2 s on 4 vCPUs (Intel Xeon)"}, {"method": "rev-vdW-DF2, from the elastic constants", "program": "VASP 6.6.1", "structure_from": "rev-vdW-DF2", "calculation": "Christoffel's equation for sound", "values": {"longitudinal speed of sound": 3.02, "transverse speed of sound": 1.24, "Debye temperature": 143}}, {"method": "revPBE+D3, from the elastic constants", "program": "our DFT code", "structure_from": "revPBE+D3", "calculation": "Christoffel's equation for sound", "values": {"longitudinal speed of sound": 3.01, "transverse speed of sound": 1.24, "Debye temperature": 139}, "vCPU_hours": 0.0067, "longest_run": "Our DFT code, revPBE+D3 relaxation in a fixed cell for the elastic constants (2 atoms, 10×10×10 k-mesh, 1 step): 3 s on 4 vCPUs (Intel Xeon)"}, {"method": "rVV10, from the elastic constants", "program": "VASP 6.6.1", "structure_from": "rVV10", "calculation": "Christoffel's equation for sound", "values": {"longitudinal speed of sound": 3.07, "transverse speed of sound": 1.27, "Debye temperature": 145}}, {"method": "vdW-DF-cx, from the elastic constants", "program": "VASP 6.6.1", "structure_from": "vdW-DF-cx", "calculation": "Christoffel's equation for sound", "values": {"longitudinal speed of sound": 3.07, "transverse speed of sound": 1.22, "Debye temperature": 140}}, {"method": "vdW-DF2, from the elastic constants", "program": "VASP 6.6.1", "structure_from": "vdW-DF2", "calculation": "Christoffel's equation for sound", "values": {"longitudinal speed of sound": 2.85, "transverse speed of sound": 1.24, "Debye temperature": 138}}, {"method": "vdW-DF3-opt2, from the elastic constants", "program": "VASP 6.6.1", "structure_from": "vdW-DF3-opt2", "calculation": "Christoffel's equation for sound", "values": {"longitudinal speed of sound": 3.06, "transverse speed of sound": 1.25, "Debye temperature": 143}}], "meta-GGAs": [{"method": "LAK, from the elastic constants", "program": "VASP 6.6.1", "structure_from": "LAK", "calculation": "Christoffel's equation for sound", "values": {"longitudinal speed of sound": 3.06, "transverse speed of sound": 1.31, "Debye temperature": 148}}, {"method": "MS2, from the elastic constants", "program": "VASP 6.6.1", "structure_from": "MS2", "calculation": "Christoffel's equation for sound", "values": {"longitudinal speed of sound": 2.94, "transverse speed of sound": 1.17, "Debye temperature": 135}}, {"method": "OFR2, from the elastic constants", "program": "VASP 6.6.1", "structure_from": "OFR2", "calculation": "Christoffel's equation for sound", "values": {"longitudinal speed of sound": 3.06, "transverse speed of sound": 1.22, "Debye temperature": 141}}, {"method": "revTPSS, from the elastic constants", "program": "VASP 6.6.1", "structure_from": "revTPSS", "calculation": "Christoffel's equation for sound", "values": {"longitudinal speed of sound": 2.93, "transverse speed of sound": 1.11, "Debye temperature": 125}}, {"method": "r²SCAN+D3, from the elastic constants", "program": "our DFT code", "structure_from": "r²SCAN+D3", "calculation": "Christoffel's equation for sound", "values": {"longitudinal speed of sound": 3.1, "transverse speed of sound": 1.28, "Debye temperature": 147}, "vCPU_hours": 0.0067, "longest_run": "Our DFT code, r²SCAN+D3 relaxation in a fixed cell for the elastic constants (2 atoms, 7×7×7 k-mesh, 1 step): 3 s on 4 vCPUs (Intel Xeon)"}, {"method": "r²SCAN+D4, from the elastic constants", "program": "our DFT code", "structure_from": "r²SCAN+D4", "calculation": "Christoffel's equation for sound", "values": {"longitudinal speed of sound": 3.08, "transverse speed of sound": 1.27, "Debye temperature": 146}, "vCPU_hours": 0.011, "longest_run": "Our DFT code, r²SCAN+D4 relaxation in a fixed cell for the elastic constants (2 atoms, 7×7×7 k-mesh, 1 step): 4 s on 4 vCPUs (Intel Xeon)"}, {"method": "r²SCAN+rVV10, from the elastic constants", "program": "our DFT code", "structure_from": "r²SCAN+rVV10", "calculation": "Christoffel's equation for sound", "values": {"longitudinal speed of sound": 3.13, "transverse speed of sound": 1.27, "Debye temperature": 146}, "vCPU_hours": 0.01, "longest_run": "Our DFT code, r²SCAN+rVV10 relaxation in a fixed cell for the elastic constants (2 atoms, 7×7×7 k-mesh, 1 step): 5 s on 4 vCPUs (Intel Xeon)"}, {"method": "r²SCAN, from the elastic constants", "program": "our DFT code", "structure_from": "r²SCAN", "calculation": "Christoffel's equation for sound", "values": {"longitudinal speed of sound": 3.02, "transverse speed of sound": 1.25, "Debye temperature": 145}, "vCPU_hours": 0.0078, "longest_run": "Our DFT code, r²SCAN relaxation in a fixed cell for the elastic constants (2 atoms, 7×7×7 k-mesh, 1 step): 4 s on 4 vCPUs (Intel Xeon)"}, {"method": "r²SCAN, from the elastic constants", "program": "VASP 6.6.1", "structure_from": "r²SCAN", "calculation": "Christoffel's equation for sound", "values": {"longitudinal speed of sound": 3.02, "transverse speed of sound": 1.25, "Debye temperature": 144}}, {"method": "SCAN, from the elastic constants", "program": "VASP 6.6.1", "structure_from": "SCAN", "calculation": "Christoffel's equation for sound", "values": {"longitudinal speed of sound": 3.07, "transverse speed of sound": 1.29, "Debye temperature": 149}}], "hybrid functionals": [{"method": "B3LYP, from the polycrystal's moduli", "program": "our DFT code", "structure_from": "B3LYP", "calculation": "small strains in a hybrid", "notes": ["Our DFT code strained the relaxed crystal in B3LYP. Its stresses are corrected for a coarse k-mesh by runs of r²SCAN."], "values": {"Debye temperature": 133}, "vCPU_hours": 0.11, "longest_run": "Our DFT code, B3LYP relaxation in a fixed cell for the elastic constants (2 atoms, 5×5×5 k-mesh, 1 step): 10 s on 16 vCPUs (AMD EPYC)"}, {"method": "HSE06+D3, from the polycrystal's moduli", "program": "our DFT code", "structure_from": "HSE06+D3", "calculation": "small strains in HSE06", "notes": ["Our DFT code strained the relaxed crystal in HSE06+D3. Its stresses are corrected for a coarse k-mesh by runs of r²SCAN+rVV10."], "values": {"Debye temperature": 154}, "vCPU_hours": 0.13, "longest_run": "Our DFT code, HSE06+D3 relaxation in a fixed cell for the elastic constants (2 atoms, 5×5×5 k-mesh, 1 step): 13 s on 16 vCPUs (Intel Xeon)"}, {"method": "HSE06, from the polycrystal's moduli", "program": "our DFT code", "structure_from": "HSE06", "calculation": "small strains in HSE06", "notes": ["Our DFT code strained the relaxed crystal in HSE06. Its stresses are corrected for a coarse k-mesh by runs of r²SCAN."], "values": {"Debye temperature": 140}, "vCPU_hours": 0.082, "longest_run": "Our DFT code, HSE06 relaxation in a fixed cell for the elastic constants (2 atoms, 5×5×5 k-mesh, 1 step): 10 s on 16 vCPUs (Intel Xeon)"}, {"method": "HSEsol, from the polycrystal's moduli", "program": "our DFT code", "structure_from": "HSEsol", "calculation": "small strains in a hybrid", "notes": ["Our DFT code strained the relaxed crystal in HSEsol. Its stresses are corrected for a coarse k-mesh by runs of r²SCAN."], "values": {"Debye temperature": 153}, "vCPU_hours": 0.1, "longest_run": "Our DFT code, HSEsol relaxation in a fixed cell for the elastic constants (2 atoms, 5×5×5 k-mesh, 1 step): 9 s on 16 vCPUs (AMD EPYC)"}, {"method": "PBE0, from the polycrystal's moduli", "program": "our DFT code", "structure_from": "PBE0", "calculation": "small strains in a hybrid", "notes": ["Our DFT code strained the relaxed crystal in PBE0. Its stresses are corrected for a coarse k-mesh by runs of r²SCAN."], "values": {"Debye temperature": 142}, "vCPU_hours": 0.11, "longest_run": "Our DFT code, PBE0 relaxation in a fixed cell for the elastic constants (2 atoms, 5×5×5 k-mesh, 1 step): 10 s on 16 vCPUs (AMD EPYC)"}, {"method": "r²SCAN0, from the polycrystal's moduli", "program": "our DFT code", "structure_from": "r²SCAN0", "calculation": "small strains in a hybrid", "notes": ["Our DFT code strained the relaxed crystal in r²SCAN0. Its stresses are corrected for a coarse k-mesh by runs of r²SCAN."], "values": {"Debye temperature": 150}, "vCPU_hours": 0.16, "longest_run": "Our DFT code, r²SCAN0 relaxation in a fixed cell for the elastic constants (2 atoms, 5×5×5 k-mesh, 1 step): 15 s on 16 vCPUs (AMD EPYC)"}, {"method": "r²SCANh, from the polycrystal's moduli", "program": "our DFT code", "structure_from": "r²SCANh", "calculation": "small strains in a hybrid", "notes": ["Our DFT code strained the relaxed crystal in r²SCANh. Its stresses are corrected for a coarse k-mesh by runs of r²SCAN."], "values": {"Debye temperature": 147}, "vCPU_hours": 0.19, "longest_run": "Our DFT code, r²SCANh relaxation in a fixed cell for the elastic constants (2 atoms, 5×5×5 k-mesh, 1 step): 21 s on 16 vCPUs (AMD EPYC)"}]}}